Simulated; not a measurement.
{"material": "amorphous Si₈Se₇₈Te₁₄", "family": "infrared chalcogenide glasses", "design": {"base": "Se", "second": "Si", "second_percent": 8, "third": "Te", "third_percent": 14, "fourth": null, "fourth_percent": 0}, "nominal_atomic_percent": {"Se": 78.0, "Si": 8.0, "Te": 14.0}, "method": "One cell of this glass, which learned potentials quenched from the melt and DFT then relaxed. One cell's values scatter about the glass's. The melts were cooled under a load, which was chosen to bring six trial glasses near their measured densities. So fast a quench leaves more disorder than a real glass has, and the composition may really crystallise or unmix. VASP then calculated the cells in r²SCAN+rVV10 at one k-point, without spin. A learned potential proposes how the ions follow a strain or a field, and directions in which it slides are pinned. That can leave one cell's modulus a fifth too high. The moduli are Voigt's averages, an upper bound. Neighbours are counted within 0.4 Å of the sum of their covalent radii but not across four-membered rings, and their means are over the atoms. The mean bond length averages each kind of bond's median. The formation energy is from the elements' crystals and molecules, with no correction. The electrons' responses are plain r²SCAN's. The spectrum is of independent electrons on a finer mesh, with the empty bands raised by HSE06's shift. Tauc's line is fitted where α is 100,000 to 400,000 per cm. The index is at 1550 nm, from that spectrum alone. The index leaves out the defects' absorption, below the Tauc gap or under 0.25 eV in r²SCAN. A nearly gapless cell's index can be a fifth from the others'.", "check_against_measurements": {"summary": "Against measurements on chalcogenide films and glasses, this method's mean error, and its root-mean-square error in a change, were: density 3% low and 4% (32 cases, and 1 with no value); Young's modulus 14% low and 20% (32 cases); index 7% high and 11% (18 cases); dielectric constant κ 4% high and 24% (8 cases, and 2 with no value); Tauc gap 22% low and 29% (27 cases). Over amorphous materials of all sorts, they were 1% high and 2% for 50 bond lengths, and 1% high and 13% for 53 coordination numbers. Between like materials the Tauc gap did no better than predicting no change. There were too few cases to judge dielectric constant κ. No formation energy or thermal conductivity was compared.", "properties": {"density": {"bar": "met", "least_change_taken_as_resolved": "10%"}, "Young's modulus": {"bar": "missed, with an error in a change of 20%, against a bar of 13% and 44% for predicting no change", "least_change_taken_as_resolved": "22%"}, "refractive index": {"bar": "missed, with an error in a change of 11%, against a bar of 3.5% and 22% for predicting no change", "least_change_taken_as_resolved": "13%"}, "mean bond length": {"bar": "missed, with an error in a change of 2.7% among films, against a bar of 2% and 22% for predicting no change", "least_change_taken_as_resolved": "4%"}, "mean coordination number": {"bar": "missed, with an error in a change of 13% (15% among films), against a bar of 10% and 69% for predicting no change", "least_change_taken_as_resolved": "17%"}}, "failed": {"Tauc gap, between like materials": "an error in a change of 29%, against a bar of 9% and 24% for predicting no change"}}, "atoms_in_the_cell": {"Se": 78, "Si": 8, "Te": 14}, "density_g_per_cm3": 4.25, "youngs_modulus_gpa": 10.896, "mean_coordination": 2.22, "mean_bond_length_angstrom": 2.412, "formation_energy_ev_per_atom": -0.017, "static_dielectric_constant": 11.562, "refractive_index": 2.789, "tauc_gap_ev": 1.087, "bulk_modulus_gpa": 10.917, "shear_modulus_gpa": 4.085, "electronic_dielectric_constant": 7.808, "hse06_gap_between_levels_at_gamma_ev": 1.398, "failures": [], "structure_from_the_learned_potential": {"cubic_cell_side_angstrom": 14.625, "positions_angstrom": {"Se": [[3.815, 12.862, 9.628], [7.945, 9.471, 6.047], [6.626, 0.76, 5.856], [5.432, 5.984, 6.861], [3.204, 11.167, 11.143], [0.46, 8.289, 1.015], [5.276, 5.738, 0.522], [11.861, 7.687, 3.0], [9.728, 3.012, 4.535], [14.285, 14.018, 8.948], [2.004, 10.021, 4.15], [7.361, 6.21, 3.576], [8.573, 4.928, 0.137], [2.933, 9.217, 9.875], [5.144, 9.263, 13.309], [6.31, 2.167, 13.061], [1.624, 4.865, 8.637], [3.176, 0.02, 13.558], [13.498, 11.316, 11.172], [1.208, 11.735, 14.016], [5.063, 13.992, 4.654], [5.39, 1.722, 9.707], [12.868, 4.203, 13.056], [8.591, 14.608, 4.873], [1.242, 2.642, 11.783], [7.428, 5.466, 5.841], [12.112, 3.58, 7.607], [4.704, 11.369, 14.397], [11.27, 11.119, 11.767], [9.774, 10.462, 3.202], [10.694, 8.944, 11.021], [3.554, 5.862, 3.552], [1.185, 3.728, 4.883], [5.014, 8.211, 9.713], [5.962, 12.228, 8.906], [1.555, 4.82, 0.49], [7.568, 13.224, 10.383], [1.475, 13.322, 5.803], [14.331, 9.528, 4.165], [12.427, 11.202, 0.557], [9.017, 9.339, 9.458], [13.901, 2.03, 0.609], [9.974, 8.53, 1.905], [6.408, 5.011, 11.118], [8.383, 10.785, 13.85], [4.858, 6.677, 11.567], [2.106, 1.669, 7.943], [13.903, 0.565, 3.894], [12.611, 5.921, 0.071], [2.811, 8.369, 0.775], [8.702, 14.563, 8.848], [2.641, 0.849, 11.342], [9.525, 6.035, 9.277], [14.017, 0.237, 13.688], [9.332, 13.84, 13.398], [11.411, 4.305, 3.701], [4.286, 10.755, 6.733], [5.892, 2.86, 2.865], [4.258, 0.742, 7.825], [6.555, 9.116, 1.975], [12.399, 12.561, 6.04], [11.016, 6.41, 4.766], [12.386, 1.32, 2.205], [11.158, 12.08, 7.975], [13.808, 6.837, 6.617], [4.587, 3.794, 6.3], [8.281, 12.156, 5.593], [7.137, 12.923, 2.005], [14.605, 10.118, 12.908], [13.776, 1.527, 11.701], [0.612, 6.887, 12.109], [0.609, 10.577, 7.732], [2.487, 1.202, 2.626], [14.024, 2.234, 5.515], [14.618, 7.206, 4.466], [4.11, 2.303, 1.387], [1.162, 7.048, 7.881], [6.917, 10.062, 12.042]], "Si": [[6.706, 11.014, 0.821], [5.548, 5.116, 2.707], [3.183, 6.18, 1.317], [0.166, 6.465, 14.286], [14.408, 12.636, 7.155], [2.178, 11.135, 6.139], [6.521, 12.273, 4.138], [2.382, 3.678, 6.85]], "Te": [[14.52, 12.582, 1.498], [10.184, 9.252, 7.156], [8.783, 5.678, 11.845], [10.846, 3.911, 9.805], [11.728, 14.407, 9.245], [5.313, 10.047, 4.202], [13.131, 5.639, 10.953], [10.752, 1.621, 6.608], [8.244, 2.496, 0.187], [2.884, 13.355, 2.114], [10.342, 1.501, 13.258], [10.342, 12.31, 1.41], [7.617, 2.367, 8.779], [5.699, 14.316, 13.318]]}}, "structure_relaxed_by_dft": {"cubic_cell_side_angstrom": 14.724, "positions_angstrom": {"Se": [[3.905, 12.841, 9.339], [8.317, 9.511, 5.865], [6.945, 1.245, 5.941], [6.143, 4.807, 7.489], [3.312, 11.334, 11.023], [0.087, 7.928, 1.073], [5.319, 6.419, 0.768], [11.666, 7.821, 3.08], [10.092, 2.85, 4.335], [14.472, 14.018, 9.087], [1.781, 9.758, 4.267], [6.439, 6.805, 4.38], [8.387, 4.761, 14.666], [2.846, 9.285, 9.937], [5.01, 9.471, 13.452], [7.079, 1.627, 12.466], [1.848, 4.807, 9.1], [3.363, 0.618, 13.67], [13.516, 11.004, 11.15], [1.126, 12.171, 13.662], [5.038, 13.893, 4.77], [5.59, 1.742, 9.523], [12.858, 4.163, 12.595], [8.7, 0.031, 5.018], [0.744, 2.199, 11.736], [7.478, 5.044, 5.569], [11.818, 3.879, 7.744], [4.551, 11.444, 0.05], [11.352, 10.928, 12.071], [9.368, 10.243, 1.986], [10.331, 8.996, 11.169], [2.963, 5.606, 3.204], [0.922, 3.854, 5.48], [4.829, 8.098, 9.751], [6.08, 12.181, 8.731], [1.975, 5.091, 14.259], [7.481, 13.291, 10.283], [1.478, 13.274, 5.768], [14.202, 9.306, 4.464], [12.836, 11.375, 1.359], [8.976, 9.726, 9.429], [14.608, 2.38, 0.883], [10.497, 8.39, 1.11], [5.829, 4.881, 11.577], [8.153, 11.191, 13.6], [4.599, 6.824, 11.804], [2.228, 1.459, 8.067], [14.069, 0.791, 4.049], [12.829, 5.401, 14.614], [2.354, 8.559, 0.822], [8.902, 14.422, 8.847], [2.559, 0.805, 11.386], [8.652, 5.964, 9.138], [14.67, 0.251, 14.63], [10.504, 13.91, 14.107], [11.542, 4.605, 4.03], [4.264, 10.601, 6.604], [6.188, 3.436, 2.974], [4.43, 0.781, 7.681], [7.136, 9.376, 1.869], [12.534, 12.649, 6.143], [10.285, 6.61, 4.517], [12.903, 2.115, 2.45], [11.288, 12.067, 8.062], [13.994, 6.971, 7.436], [4.238, 4.111, 6.073], [8.376, 12.181, 5.559], [7.36, 13.053, 2.026], [0.265, 10.146, 12.744], [13.809, 0.633, 12.443], [0.129, 7.097, 11.902], [0.611, 10.612, 7.825], [3.114, 1.551, 2.431], [14.071, 2.129, 5.953], [14.202, 7.051, 5.104], [4.849, 2.599, 1.212], [1.528, 6.922, 8.108], [6.507, 10.523, 11.996]], "Si": [[6.734, 11.311, 0.692], [5.235, 5.522, 2.89], [3.062, 6.4, 1.067], [0.093, 6.415, 14.074], [14.549, 12.689, 7.239], [2.086, 11.067, 6.127], [6.608, 12.338, 4.11], [2.38, 3.611, 7.239]], "Te": [[0.598, 11.894, 1.428], [10.378, 9.326, 7.276], [8.295, 5.51, 12.017], [10.311, 4.183, 9.834], [11.931, 14.444, 9.347], [5.326, 10.115, 4.22], [12.541, 6.093, 10.965], [10.8, 1.753, 6.718], [8.391, 2.263, 14.633], [3.589, 13.821, 2.627], [10.997, 1.643, 13.589], [11.316, 13.35, 1.752], [7.917, 2.094, 8.268], [5.64, 14.385, 13.26]]}}, "run_times": ["melt and quench on a learned NEP in LAMMPS, and an anneal on PET-MAD-S 1.6, 6 runs (100 atoms): 702 to 787 s each on 4 vCPUs (Intel Xeon).", "r²SCAN+rVV10 relaxation in VASP, 6 runs (100 atoms): 782 to 2,521 s each on 16 vCPUs (AMD EPYC, Intel Xeon).", "r²SCAN response to a field in VASP, 3 runs (100 atoms): 1,576 to 1,859 s each on 16 vCPUs (AMD EPYC, Intel Xeon).", "r²SCAN+rVV10 force constants in VASP, 3 runs (100 atoms): 444 to 662 s each on 16 vCPUs (Intel Xeon).", "r²SCAN+rVV10 elastic constants in VASP, 5 runs (100 atoms): 846 to 1,295 s each on 16 vCPUs (AMD EPYC, Intel Xeon).", "HSE06 levels in VASP, 4 runs (100 atoms): 185 to 1,185 s each on 16 vCPUs (AMD EPYC, Intel Xeon).", "r²SCAN optical spectrum in VASP, 4 runs (100 atoms): 436 to 627 s each on 16 vCPUs (AMD EPYC, Intel Xeon).", "r²SCAN response to a field in VASP, with no result: 81 s on 16 vCPUs (Intel Xeon).", "r²SCAN+rVV10 elastic constants in VASP, with no result: 908 s on 16 vCPUs (AMD EPYC)."]}